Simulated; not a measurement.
{"formula": "RhBO3", "space_group": "R-3c", "property": "relaxed structure and formation energy", "method": {"name": "r²SCAN", "program": "dft", "known_error": "On oxides and halides in our tests, it missed measured formation enthalpies by 0.07 eV per atom and volumes by 1% on average. Its competing phases and elements may have used any of our builds. Put on one zero, their energies agreed within 0.13 meV per atom in nine of ten, but about one magnetic run in fifty ended in another state."}, "notes": ["A learned potential took the relaxation's first steps, and DFT finished it. No distortion of lower symmetry was looked for, except any that an order of spins or orbitals brings, so the crystal may be unstable against one.", "The hull is built from a list of measured and predicted phases of these elements, in the same method. Most of those were relaxed by a learned potential and then loosely by DFT, which in a few left the potential's cell as it was.", "In our tests the cohesive energies of 22 transition metals missed by 0.4 eV per atom on average, and a compound carries its elements' errors in proportion.", "The formation energy is relative to fcc Rh, α-rhombohedral B and O₂ molecules.", "Our list of phases has no other structure of this formula, so none was compared.", "In our tests on compounds of Rh, Ir, Pd, Pt or Au with oxygen or a halogen, the gap in r²SCAN was typically 30 to 50% narrower than HSE06's, which may itself be too wide."], "structure": {"cell": {"a": 4.651, "c": 14.433}, "sites": [["Rh", "6b", 0, 0, 0], ["B", "6a", 0, 0, 0.25], ["O", "18e", 0.295, 0, 0.25]], "relaxed_in": "r²SCAN", "before_relaxation": {"source": "a calculated one from the Materials Cloud three-dimensional crystals database, as copied in the data set Massive Atomic Diversity", "space_group": "R-3c", "cell": {"a": 4.64, "c": 14.285}, "sites": [["Rh", "6b", 0, 0, 0], ["B", "6a", 0, 0, 0.25], ["O", "18e", 0.2967, 0, 0.25]]}}, "values": {"formation_energy_eV_per_atom": -1.757, "energy_above_hull_meV_per_atom": 0, "cohesive_energy_eV_per_atom": 5.79, "band_gap_eV": 1.58, "gap_is_direct": false, "least_direct_gap_eV": 1.65, "density_g_per_cm3": 5.96, "volume_Å3_per_atom": 9.01, "magnetic_order": "none", "dimensions_of_bonding": 3, "is_polar": false, "nearest_neighbours_Å": {"B–O": 1.37, "Rh–O": 2.04}, "neighbours": {"Rh": "6 O at 2.04 Å [RhO₆ octahedron]", "B": "3 O at 1.37 Å", "O": "1 B at 1.37 Å and 2 Rh at 2.04 Å"}, "shortest_distances_of_other_pairs_Å": {"Rh–Rh": 3.61}, "lowest_mixture_of_other_formulas": [{"formula": "B2O3", "space_group": "P3_121", "share_of_atoms": 0.5, "formation_energy_eV_per_atom": -2.544, "structure_is_from": "the Materials Project"}, {"formula": "Rh2O3", "space_group": "Pbcn", "share_of_atoms": 0.5, "formation_energy_eV_per_atom": -0.894, "structure_is_from": "the Materials Project"}], "energy_above_that_mixture_meV_per_atom": -39}, "notes_on_the_results": {"notes": ["Through its 6 O, Rh shares corners with 6 Rh (Rh–O–Rh 124°) and 6 B. Through its 3 O, B shares corners with 6 Rh.", "The relaxed crystal is itself among the listed phases, one from Alexandria.", "No moments survive from a start with parallel spins.", "The band gap is indirect, from a point near k = (0.35, 0.35, 0) to the zone-boundary point k = (0, 0.5, 1). The least direct gap lies at the zone-boundary point k = (0, 0.5, 1). Here k is in the reciprocal axes of the conventional cell."]}, "run_times": {"relaxation_and_ground_state": ["r²SCAN single point, 2 runs (10 atoms): 5 s (100 k-points, spin-polarised) and 5 s (448 k-points) on 4 vCPUs (Intel Xeon 6975P-C).", "r²SCAN relaxation (10 atoms, 100 k-points, 5 steps): 7 s on 4 vCPUs (AMD EPYC).", "r²SCAN single point with band energies, 3 runs (10 atoms, 100 k-points): from 4 s (bands at 19 k-points) to 8 s (bands at 29 k-points) on 4 vCPUs (Intel Xeon), summing to 17 s.", "Together these used 2.3 vCPU-minutes."]}}